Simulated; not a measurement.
{"material": "amorphous Ge₃₆As₂₂Te₄₂", "family": "selector and phase-change alloys", "design": {"base": "Te", "second": "Ge", "second_percent": 36, "third": "As", "third_percent": 22, "fourth": null, "fourth_percent": 0}, "nominal_atomic_percent": {"As": 22.0, "Ge": 36.0, "Te": 42.0}, "method": "One cell of this glass, which learned potentials quenched from the melt and DFT then relaxed. One cell's values scatter about the glass's. The melts were cooled under a load, which was chosen to bring six trial glasses near their measured densities. So fast a quench leaves more disorder than a real glass has, and the composition may really crystallise or unmix. The cells were relaxed in r²SCAN+rVV10 at one k-point, without spin, first by VASP and then more tightly by our DFT code, which moved this cell's atoms by up to 1.60 Å. The density, the neighbours, the spectrum and HSE06's levels are our DFT code's, of the cells as it left them. The moduli, the formation energy and any dielectric constant are VASP's, of the cells as VASP had left them. A cell counts as relaxed if no force is over 0.15 eV/Å. A learned potential proposes how the ions follow a strain or a field, and directions in which it slides are pinned. That can leave one cell's modulus a fifth too high. The moduli are Voigt's averages, an upper bound. Neighbours are counted within 0.4 Å of the sum of their covalent radii but not across four-membered rings, and their means are over the atoms. The mean bond length averages each kind of bond's median. The formation energy is from the elements' crystals and molecules, whose runs had their own cutoff and k-meshes, with no correction. The electrons' responses are plain r²SCAN's. The spectrum is our DFT code's, of independent electrons on a 2×2×2 mesh, with the empty bands raised by HSE06's shift. Tauc's line is fitted where α is 100,000 to 400,000 per cm. The index is at 1550 nm, from that spectrum alone. The index leaves out the defects' absorption, below the Tauc gap or under 0.25 eV in r²SCAN. A nearly gapless cell's index can be a fifth from the others'. In plain r²SCAN this cell's gap is 0.42 eV at Γ, but 0.23 eV on the spectrum's mesh, so a gap at Γ overstates its band gap.", "check_against_measurements": {"summary": "Against measurements on chalcogenide films and glasses, this method's mean error, and its root-mean-square error in a change, were: density 3% low and 4% (32 cases, and 1 with no value); Young's modulus 14% low and 20% (32 cases); index 7% high and 11% (18 cases); dielectric constant κ 4% high and 24% (8 cases, and 2 with no value); Tauc gap 22% low and 29% (27 cases). Over amorphous materials of all sorts, they were 1% high and 2% for 50 bond lengths, and 1% high and 13% for 53 coordination numbers. Between like materials the Tauc gap did no better than predicting no change. There were too few cases to judge dielectric constant κ. No formation energy or thermal conductivity was compared. The check didn't have our DFT code's relaxation, spectra and levels, so the errors with those are untested.", "properties": {"density": {"bar": "met", "least_change_taken_as_resolved": "10%"}, "Young's modulus": {"bar": "missed, with an error in a change of 20%, against a bar of 13% and 44% for predicting no change", "least_change_taken_as_resolved": "22%"}, "refractive index": {"bar": "missed, with an error in a change of 11%, against a bar of 3.5% and 22% for predicting no change", "least_change_taken_as_resolved": "13%"}, "mean bond length": {"bar": "missed, with an error in a change of 2.7% among films, against a bar of 2% and 22% for predicting no change", "least_change_taken_as_resolved": "4%"}, "mean coordination number": {"bar": "missed, with an error in a change of 13% (15% among films), against a bar of 10% and 69% for predicting no change", "least_change_taken_as_resolved": "17%"}}, "failed": {"Tauc gap, between like materials": "an error in a change of 29%, against a bar of 9% and 24% for predicting no change"}}, "atoms_in_the_cell": {"As": 22, "Ge": 36, "Te": 42}, "density_g_per_cm3": 5.236, "youngs_modulus_gpa": null, "mean_coordination": 2.96, "mean_bond_length_angstrom": 2.596, "formation_energy_ev_per_atom": 0.079, "refractive_index": 4.463, "tauc_gap_ev": 0.46, "bulk_modulus_gpa": null, "shear_modulus_gpa": null, "hse06_gap_between_levels_at_gamma_ev": 0.642, "failures": ["It gave no response to a field. As VASP had left it, its gap in r²SCAN is under 0.25 eV, which is too narrow for a finite field."], "structure_from_the_learned_potential": {"cubic_cell_side_angstrom": 14.505, "positions_angstrom": {"As": [[4.589, 8.806, 10.342], [13.432, 1.604, 10.732], [10.74, 8.47, 9.045], [10.53, 11.966, 7.931], [2.546, 13.158, 9.407], [14.351, 7.268, 9.942], [7.297, 4.037, 13.069], [12.092, 13.879, 8.305], [7.314, 3.44, 3.661], [10.162, 4.903, 1.538], [14.306, 10.539, 1.565], [6.657, 3.969, 5.988], [12.763, 6.459, 8.211], [9.337, 8.862, 7.056], [12.371, 10.249, 8.259], [7.492, 7.215, 3.719], [4.83, 10.428, 13.784], [3.666, 13.771, 7.244], [7.815, 7.136, 7.908], [4.547, 11.64, 6.411], [12.567, 3.69, 9.698], [6.37, 10.777, 1.23]], "Ge": [[9.641, 0.226, 5.279], [0.2, 11.439, 7.056], [10.814, 12.898, 12.021], [4.532, 12.85, 10.866], [12.74, 0.22, 2.787], [10.851, 7.661, 5.491], [3.573, 8.312, 14.046], [11.338, 0.286, 10.499], [3.084, 4.723, 9.305], [11.761, 10.757, 1.101], [4.298, 3.346, 5.725], [3.912, 5.484, 2.276], [9.556, 3.625, 12.235], [8.244, 7.416, 11.791], [6.372, 5.401, 2.472], [10.252, 12.39, 5.518], [5.924, 10.751, 11.388], [0.743, 6.313, 0.851], [5.93, 8.754, 8.264], [9.029, 5.233, 3.692], [6.268, 12.703, 4.924], [7.652, 0.37, 11.919], [13.065, 2.436, 13.023], [12.912, 8.383, 6.641], [14.463, 8.561, 0.08], [14.206, 5.043, 10.976], [1.487, 0.173, 12.044], [1.891, 2.811, 3.265], [13.383, 9.381, 3.612], [14.239, 13.347, 0.765], [2.923, 11.959, 14.246], [8.302, 12.401, 12.13], [5.849, 6.912, 11.227], [7.946, 5.48, 0.516], [11.379, 7.063, 1.502], [6.607, 6.457, 5.869]], "Te": [[1.516, 13.437, 5.796], [10.173, 5.824, 11.003], [4.721, 6.078, 13.426], [0.681, 12.13, 12.798], [5.67, 4.899, 9.583], [13.962, 2.343, 4.009], [9.163, 1.9, 10.226], [11.909, 8.566, 13.779], [11.647, 13.355, 0.004], [2.928, 7.951, 2.083], [2.76, 3.594, 0.879], [2.592, 5.12, 4.62], [13.559, 6.549, 2.952], [10.596, 5.064, 5.722], [6.524, 11.323, 8.134], [2.614, 12.059, 2.351], [3.987, 14.132, 13.248], [8.908, 9.659, 10.643], [0.773, 9.099, 5.682], [4.449, 7.896, 6.223], [2.948, 2.609, 7.797], [10.706, 1.947, 13.957], [10.22, 1.189, 2.967], [12.655, 11.395, 11.08], [8.173, 8.022, 14.327], [8.415, 12.162, 0.297], [1.955, 3.846, 11.455], [12.56, 12.365, 4.307], [8.276, 11.137, 4.31], [10.414, 8.914, 3.139], [13.962, 4.148, 7.525], [5.33, 13.059, 2.327], [13.233, 5.039, 13.405], [7.116, 0.435, 5.971], [1.953, 10.677, 8.942], [5.759, 0.512, 10.104], [7.122, 1.717, 14.214], [1.548, 8.631, 12.474], [3.967, 1.368, 4.071], [11.226, 1.461, 6.901], [2.047, 6.986, 8.49], [0.509, 1.387, 14.395]]}}, "structure_relaxed_by_dft": {"cubic_cell_side_angstrom": 14.505, "positions_angstrom": {"As": [[4.578, 8.845, 10.377], [13.529, 1.766, 10.638], [10.631, 8.413, 9.024], [10.547, 11.927, 8.076], [2.71, 13.231, 9.341], [14.379, 7.475, 9.906], [7.273, 3.918, 13.126], [12.226, 13.722, 8.414], [7.104, 3.391, 3.716], [10.068, 4.72, 1.657], [14.341, 10.457, 1.798], [6.528, 3.971, 6.037], [12.753, 6.681, 8.214], [9.282, 8.784, 7.01], [12.326, 10.197, 8.458], [7.459, 7.147, 3.723], [4.811, 10.515, 13.832], [3.821, 13.821, 7.179], [7.716, 7.1, 7.884], [4.575, 11.626, 6.314], [12.521, 3.825, 9.68], [6.426, 10.655, 1.194]], "Ge": [[9.731, 0.138, 5.379], [0.255, 11.522, 7.07], [10.845, 12.894, 12.29], [4.598, 12.843, 10.937], [12.885, 0.176, 2.778], [10.863, 7.557, 5.521], [3.584, 8.395, 14.021], [11.562, 0.193, 10.633], [3.046, 4.745, 9.338], [11.872, 11.02, 1.709], [4.182, 3.306, 5.8], [3.843, 5.587, 2.282], [9.572, 3.6, 12.264], [8.163, 7.294, 11.709], [6.3, 5.369, 2.459], [10.31, 12.278, 5.594], [5.966, 10.718, 11.545], [0.726, 6.437, 0.518], [5.883, 8.756, 8.273], [8.917, 5.106, 3.772], [6.342, 12.648, 4.852], [7.698, 0.312, 12.032], [13.169, 2.561, 12.98], [12.923, 8.54, 6.576], [14.301, 8.738, 0.048], [14.124, 5.267, 10.949], [1.903, 0.686, 11.86], [1.837, 2.856, 3.296], [13.458, 8.917, 3.601], [0.128, 13.173, 14.183], [2.475, 11.748, 14.315], [8.332, 12.36, 12.101], [5.756, 6.886, 11.216], [7.942, 5.335, 0.547], [11.363, 6.88, 1.35], [6.484, 6.455, 5.844]], "Te": [[1.465, 13.699, 6.042], [10.062, 5.714, 10.769], [4.576, 6.079, 13.402], [0.212, 13.119, 11.55], [5.627, 4.813, 9.619], [13.872, 2.462, 3.92], [9.29, 1.747, 10.337], [11.811, 8.76, 13.633], [11.972, 13.417, 0.159], [2.882, 8.052, 2.045], [2.615, 3.704, 0.907], [2.529, 5.108, 4.641], [13.646, 6.249, 2.733], [10.636, 4.935, 5.692], [6.538, 11.28, 8.014], [2.803, 12.034, 2.514], [3.841, 13.889, 13.339], [8.715, 9.58, 10.559], [0.878, 9.065, 5.744], [4.385, 7.973, 6.199], [2.759, 2.604, 7.862], [10.847, 1.907, 13.952], [10.359, 1.095, 3.074], [12.283, 10.839, 11.575], [8.219, 7.822, 14.262], [8.476, 11.959, 0.238], [1.842, 4.098, 11.533], [12.574, 12.205, 4.264], [8.367, 11.101, 4.28], [10.444, 8.652, 3.136], [13.76, 4.349, 7.427], [5.4, 12.959, 2.28], [13.07, 5.191, 13.364], [7.178, 0.358, 5.956], [2.132, 10.759, 8.82], [5.798, 0.558, 10.255], [7.281, 1.644, 14.367], [1.523, 9.07, 12.53], [3.927, 1.399, 4.062], [11.381, 1.29, 7.016], [2.031, 7.003, 8.46], [0.607, 1.381, 14.303]]}}, "structure_as_vasp_had_left_it": {"cubic_cell_side_angstrom": 14.541, "positions_angstrom": {"As": [[4.634, 8.916, 10.31], [13.464, 1.641, 10.656], [10.704, 8.456, 9.016], [10.588, 11.9, 7.967], [2.573, 13.245, 9.447], [14.447, 7.346, 9.958], [7.323, 4.083, 13.09], [12.161, 13.783, 8.435], [7.18, 3.414, 3.642], [10.146, 4.868, 1.558], [14.487, 10.497, 1.754], [6.564, 3.947, 5.98], [12.822, 6.589, 8.246], [9.337, 8.803, 7.006], [12.427, 10.221, 8.344], [7.52, 7.184, 3.753], [4.837, 10.448, 13.786], [3.72, 13.851, 7.275], [7.752, 7.119, 7.886], [4.595, 11.689, 6.388], [12.593, 3.731, 9.661], [6.365, 10.8, 1.199]], "Ge": [[9.698, 0.173, 5.334], [0.223, 11.473, 7.071], [10.804, 13.053, 12.163], [4.564, 12.95, 10.926], [12.847, 0.392, 2.81], [10.897, 7.543, 5.519], [3.621, 8.28, 14.067], [11.343, 0.328, 10.545], [3.118, 4.705, 9.354], [11.961, 11.044, 1.662], [4.203, 3.227, 5.734], [3.942, 5.493, 2.319], [9.624, 3.737, 12.257], [8.26, 7.435, 11.65], [6.378, 5.435, 2.437], [10.324, 12.355, 5.504], [5.992, 10.824, 11.451], [0.802, 6.251, 0.839], [5.932, 8.82, 8.207], [8.992, 5.137, 3.735], [6.291, 12.727, 4.852], [7.656, 0.45, 11.941], [13.074, 2.49, 12.968], [12.986, 8.444, 6.599], [14.504, 8.554, 0.217], [14.222, 5.115, 10.98], [1.445, 0.139, 12.012], [1.884, 2.83, 3.16], [13.516, 9.201, 3.719], [14.268, 13.516, 0.7], [2.815, 11.865, 14.271], [8.278, 12.497, 12.086], [5.843, 7.0, 11.191], [7.974, 5.495, 0.49], [11.445, 6.998, 1.612], [6.507, 6.44, 5.85]], "Te": [[1.441, 13.631, 6.016], [10.217, 5.862, 10.797], [4.717, 6.024, 13.353], [0.561, 12.122, 12.753], [5.706, 4.92, 9.571], [13.851, 2.465, 4.041], [9.187, 1.968, 10.26], [11.965, 8.466, 13.984], [11.65, 13.456, 0.12], [2.916, 7.936, 2.055], [3.089, 3.735, 0.702], [2.608, 5.097, 4.672], [13.662, 6.419, 3.004], [10.707, 4.912, 5.651], [6.616, 11.364, 8.035], [2.565, 11.891, 2.382], [3.854, 14.127, 13.337], [8.93, 9.742, 10.565], [0.905, 9.032, 5.727], [4.428, 8.007, 6.17], [2.856, 2.58, 7.881], [10.739, 1.934, 13.945], [10.218, 1.094, 2.99], [12.568, 11.458, 11.179], [8.241, 7.979, 14.228], [8.361, 12.157, 0.205], [1.915, 3.909, 11.507], [12.618, 12.345, 4.167], [8.317, 11.166, 4.256], [10.388, 8.789, 3.201], [13.894, 4.305, 7.44], [5.257, 13.042, 2.313], [13.133, 5.087, 13.369], [7.139, 0.397, 5.938], [1.935, 10.769, 9.008], [5.71, 0.652, 10.193], [7.197, 1.788, 14.289], [1.508, 8.665, 12.592], [3.941, 1.228, 4.129], [11.405, 1.298, 6.92], [2.095, 6.988, 8.551], [0.49, 1.455, 14.341]]}}, "notes_on_the_results": {"why_null": "Values of youngs_modulus_gpa, bulk_modulus_gpa and shear_modulus_gpa that aren't known to be sound are left out."}, "run_times": ["melt and quench on a learned NEP in LAMMPS, and an anneal on PET-MAD-S 1.6, 6 runs (100 atoms): 1,049 to 1,240 s each on 4 vCPUs (AMD EPYC).", "r²SCAN+rVV10 relaxation in our DFT code, 6 runs (100 atoms): 56 to 299 s each on 8 vCPUs (AMD EPYC).", "r²SCAN optical spectrum and HSE06 levels in our DFT code, 6 runs (100 atoms): 106 to 347 s each on 16 vCPUs (AMD EPYC, Intel Xeon)."]}